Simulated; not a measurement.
{"film": "Ru", "face": "Ru(0001)", "precursor": "Ru3(CO)12", "co_reactants": ["CH3CH(CH3)OH"], "about": "A calculated cycle of thermal atomic layer deposition (ALD), in growth on one face of the film itself, so it says nothing of nucleation on another material. Its values are calculated, and use a measurement only where they say so. The precursor and the process may never have been tried, and volatility wasn't calculated. * marks an adsorbed species, (g) a gas and (s) a solid. Formulas show which atoms are joined, and no multiple bonds.", "caveat": "In rev-vdW-DF2's tests of this slab with Cl, CO and an adatom, a finer k-mesh than the energies' moved an energy of adsorption by up to 0.01 eV (0.5%), a wider cell (where the site was the same) by 0.01 eV (0.6%), and more held layers by 0.07 eV (3.3%), where the percentages are of those energies' mean size.", "series": ["Thermal ALD on Ru(0001) with CH3CH(CH3)OH, in which the metal's precursor changes", "Thermal ALD on Ru(0001) from Ru3(CO)12, in which the co-reactant changes", "Thermal ALD from Ru3(CO)12 and CH3CH(CH3)OH, in which the film or its face changes"], "conditions": "Ru3(CO)12 at 10 Pa for 2 s, then CH3CH(CH3)OH at 100 Pa for 10 s, each followed by 5 s in vacuum. Single Ru(CO)4 units are in equilibrium with larger molecules, which are taken to land as such units with no barrier.", "method": {"slab": "The slab was cut from the crystal at rev-vdW-DF2's lattice (a = 2.711, c = 4.276 Å), and is 6.4 Å thick, with its lowest 50% of atoms held.", "dft": "Plane-wave PAW DFT in our DFT code. Each adsorbed fragment and each step was calculated alone on a slab about 11 to 14 Å wide. Learned potentials proposed poses and paths, and rev-vdW-DF2 gave the structures and the adsorbates' harmonic vibrations. r²SCAN+rVV10, optB88-vdW and RPBE are single points on those. optB88-vdW is close kin to rev-vdW-DF2, so their agreement shows little. RPBE has no dispersion, and can leave a molecule unbound on those structures, which acts as a false barrier to its landing, so its kinetics means little for bulky precursors.", "network": "The steps were listed by rule: the loss of each ligand, the scissions of small fragments, chosen transfers of H and of ligands, and the ways to volatile products. A step outside that list may be faster. A metal complex or silane that any of our cycles doses is taken only in the pose in which it lands, even where a step makes it on the face. Some have a form that is lower by 0.2 to about 2 eV, so such a step can be far too slow. A larger ligand breaks down only by the one or two routes that a rough search with the learned potential PET-MAD found easiest, and takes H in one order. That choice matters: for one Ru precursor, adding other cycles' carbon fragments cut the growth 7 to 600 times, and the precursor's own deposition thousands of times.", "rates": "Harmonic transition-state theory, on the adsorbates' own modes less a saddle's lowest, with those under 50 cm⁻¹ raised to that, and ideal gases with their full entropy. There's no tunnelling, and equivalent paths count once. Diffusion and a molecule's landing in its adsorbed state are assumed to have no barrier. An atom joins or leaves a solid, with no barrier, as a bare adatom. On a flat face a lone one usually lies well above the solid, so the last ligand may leave more easily at a real step or island. A metal atom can also do so with one of the face's O, as at a kink, and in a further run with one halogen. Either can give etching, which may or may not be real. Where DFT's layers of a compound film's own elements, or of Al or Zn, gather into islands, atoms also pass straight between those and the solids, which can speed etching as well as growth, though a step's values are a lone adatom's. Other atoms first have to leave theirs.", "simulation": "Our own mean-field rate equations, with 15 sites a nm² and nothing fitted to measurements, ran from the clean face for up to 100 cycles. Residues can go on building up for thousands, so even a growth that isn't marked as still changing may later fall, or stop. By-products never return, one with a metal, Si or B but no C or H leaves no faster than its vapour pressure in that functional allows (where it isn't also a reactant, and the calculated solids and 100 Pa of O2 can make it up; RPBE's is often many powers of ten above the others', and can give false etching), and the face keeps its structure. In a cycle, residues stay on top and block the face, and a solid that their chemical potentials favour is only noted. The precursor was also run by itself, on the steps that all its cycles on this face share, and once more with its metal's carbides, nitrides, oxides and phosphides free to grow and one atomic layer of the film within reach. Any carbon of its own can also become graphite, with no barrier, in a third such run, and in no other. In those three its own O, and its N except on a nitride, are crowded as its other fragments are. No other solid has a surface of its own, so the model can miss the growth of an oxide that ends a real window. The cycles ended sooner only where they repeated exactly, or were very slow to integrate. Any others are marked as still changing if their deposit varied by over 5% plus 0.005 atoms a nm² in the last 30, unless they swing. A swing's mean can depend on the time steps. Bare foreign adatoms that are under 1e-20 a site name no solid, unless the face also holds islands of them, or bare carbon chains.", "crowding": "A fragment's binding weakens as in DFT's layers of it, or of one with the same two or more atoms other than H, and steeply beyond the densest, which a small cell can make too sharp for a large ligand. Any other, and NH3, is raised by the layer's spreading pressure times its van der Waals footprint, and if it's volatile by at most its binding. Any attraction in DFT's layers is left out, unless single atoms gather into islands. A gas with a calculated vapour pressure counts as volatile above 1e-4 Pa, a sharp switch that can itself start or stop the growth. Only this cycle's own layers lend their curves, so another cycle on this face may crowd the same fragment differently. A molecule that may lie on top of the layer takes almost no room, so one that evaporates slowly can pile up past a layer. A metal complex's saddle is raised as its reactants are, and any other by the mean of its two sides. There are no hydrogen bonds between unlike species, so NH3 and H2O are hindered too much. In 5678 of our rev-vdW-DF2 calculations of a fragment or a saddle in a layer of another, made after this rule was chosen, the mean rise was 0.52 eV, and 0.80 eV by this rule, whose mean error was 0.50 eV (77% of the rises' mean size). 40% of those layers were of O, CO, Cl or F, and 75% on pure metals. A full layer can jam, since a step's products need their whole size in it, which can give a false lack of growth. Growth can be very sensitive to those sizes: making one residue 7% smaller cut one cycle's a hundredfold, and giving fragments that differ only in H their own sizes, in place of one, moved some onsets by over 200 K, in several functionals alike. The model also assumes that H crowds only H, that bare metal atoms crowd only each other, that a co-reactant's own O, N, halogen, Si, B, Al or Zn species crowd only each other (but for O beside a halide or oxide precursor), and that all the rest crowd each other. In DFT's layers those groups do crowd each other. The assumption stands in for a real layer's defects and for reactions on top of it, so the groups' amounts can add up to more than a real face holds. One further run has a single group. Where a layer was calculated in two cells, and its lone fragment binds more strongly in the wider one than in the narrower, that gain is left out, as is any smaller repulsion."}, "checks_against_measurements": ["This model missed our pass mark against published processes (70% of each outcome right, and temperatures within 50 K, better than guessing their median and 75% in order). So did an earlier version, whose cases guided its changes. It ran at its own doses, on flat faces, and is fitted to no case, but wasn't built blind to any. Growth counted, self-limited or not, at any temperature that the paper tried, unless one foreign solid stayed favoured. The figures are rev-vdW-DF2's. Its new cases are too few for a pass. Of 6 processes that grew the metal, it grew it in 3, but all of those are just old cases with one more dose. In 6 that grew an oxide or a nitride, it grew no metal, but nothing else either. For 7 precursors, its temperatures of decomposition were a mean 219 K from the published ones (42% of the absolute temperature; +162 K with its sign), or 120 K (23%; +40 K) if their carbon can become graphite, against 85 K for guessing their median. Many of the published ones are only upper bounds, and one is disputed. On the old cases, which are no test of the changes, it grew the metal in 19 of the 24 that did (RPBE in 4, and rev-vdW-DF2 in 2 if every adsorbate crowds every other), and wrongly in 3 of the 11 that didn't. It was off by 78 K (16%; +58 K) in 18 lowest reported temperatures of growth, against 47 K for guessing, and by 267 K (50%; +255 K) in 8 of decomposition, or 126 K (24%; +37 K) with graphite, against 86 K. Temperatures outside 50 to 650 °C count as those ends, and without graphite 9 of the 15 precursors didn't decompose below 650 °C. Most of the processes that grew the metal burn the ligands of Ru, Rh or Ir, and none confirms the model's growth from a chloride, or of a silicide or an aluminide.", "Against the tabulated enthalpies of 26 whole reactions of 12 precursors (halides, carbonyls and RuO₄), for each molecule of precursor, the mean absolute error was 1.57 eV (47% of the mean size) in rev-vdW-DF2, 1.59 (47%) in r²SCAN+rVV10, 1.94 (57%) in optB88-vdW and 1.76 (52%) in RPBE. Every one was too far uphill in every method, so the methods' spread doesn't show this error. VASP repeated three of them in all but RPBE, and was a further 0.05 to 0.36 eV uphill (2% to 13% of the error). In rev-vdW-DF2, 93 differences between them of over 0.3 eV (5.1 on average) were 15% off, and 95% had the right sign. So rev-vdW-DF2 missed our pass mark (0.5 eV and 15%). For 3 that burn two precursors' ligands, the mean absolute error was 5.53 eV (8.9% of the mean size) in rev-vdW-DF2, 4.46 (7.1%) in r²SCAN+rVV10, 5.67 (9.1%) in optB88-vdW and 4.88 (7.8%) in RPBE. So rev-vdW-DF2 missed our pass mark (the same).", "Against 15 barriers of small molecules on Ru, Rh, Ir and NiAl, derived from measurements (three are those of functionals that match molecular beams, one of them RPBE), the mean absolute error was 0.41 eV (46% of the mean size) in rev-vdW-DF2, 0.50 (55%) in r²SCAN+rVV10, 0.35 (39%) in optB88-vdW and 0.16 (18%) in RPBE. On average rev-vdW-DF2 put the 7 from the gas 0.56 eV (77%) too low, the 5 splittings on the surface 0.29 eV (31%) too low and the 3 recombinations 0.28 eV (22%) too high. In rev-vdW-DF2, 29 differences between them of over 0.2 eV (0.87 on average) were 58% off, and 86% had the right sign. So rev-vdW-DF2 missed our pass mark (0.2 eV and 25%, with differences under 50% off and 85% right in sign). RPBE met it. Trends between faces are barely tested. No measured case had a halogen, a precursor or a large ligand, or was on Mo or a silicide.", "Against 9 binding energies of H, O and small molecules on Ru, Rh and Ir, derived from measurements, the mean absolute error was 0.33 eV (29% of the mean size) in rev-vdW-DF2, 0.49 (43%) in r²SCAN+rVV10, 0.33 (29%) in optB88-vdW and 0.29 (25%) in RPBE. In rev-vdW-DF2, all of them were too strong. RPBE's error is mostly that of NH₃ and two alkanes, which it binds too weakly or not at all. In rev-vdW-DF2, 7 differences between them of over 0.2 eV (0.61 on average) were 25% off, and 100% had the right sign. So rev-vdW-DF2 missed our pass mark (0.2 eV and 25%, with differences under 50% off and 85% right in sign). Trends between faces are barely tested. No measured case had a halogen, a precursor or a large ligand, or was on Mo or a compound."], "this_network": {"fragments": 56, "steps": {"with a saddle": 76, "with no saddle on their lowest proposed path": 3, "with an estimated top": 1}, "layers": 10}, "how_steps_are_given": "Each functional's list is the reaction energy and the barrier (electronic, in eV), and log10 of the rate constant per second at 200, 300 and 400 °C. All are for the bare face, and count from reactants that lie apart, so crowding changes them. A rate is the constant times each reactant's coverage, and a landing's is for one site at its dose's pressure. The bonds and the prefactor are rev-vdW-DF2's, and the prefactor goes with the electronic barrier at 300 °C. The lists of fastest steps rank only scissions, chosen transfers and desorption, and not additions or most other reverse steps, which may be faster.", "cycle": {"simulation": "rev-vdW-DF2's at 75 °C", "outcome": "unlimited growth", "its last cycle's balance for each Ru atom, to two figures, without traces but with side reactions, which an endless supply of gas can make huge": "0.33 Ru3(CO)12(g) → Ru(s) + 4 CO(g)", "route": "One closed route along that cycle's net flows, for one unit of Ru. Others run beside it, so its net reaction needn't be the balance. On balance this route takes up no CH3CH(CH3)OH.", "net": {"reaction": "1/3 Ru3(CO)12(g) → Ru(s) + 4 CO(g)", "electronic energy, and free energy at 200, 300 and 400 °C with each gas at 1 bar, in eV": {"rev-vdW-DF2": [3.2, 0.4, -0.13, -0.66], "r²SCAN+rVV10": [3.44, 0.64, 0.11, -0.41], "optB88-vdW": [3.18, 0.38, -0.15, -0.68], "RPBE": [2.75, -0.05, -0.58, -1.11]}, "agreement": "The functionals disagree on the sign at 300 °C, where they differ by up to 0.69 eV, or 285% of its mean size.", "by_other_methods": {"about": "Enthalpy at 298 K, partly from measurement. The gases and the solid's free atoms are in each method, in Gaussians, with rev-vdW-DF2's vibrations. The atoms condense by their elements' measured enthalpies of sublimation (CRC Handbook, 2000), and a compound forms from its elements in rev-vdW-DF2. It has no spin–orbit coupling, whose lowering of a heavy atom would put deposition further downhill. No rate or simulation uses it. Against the tabulated enthalpies of 12 reductions of gaseous halides and oxides by H₂, the mean absolute error was 0.46 eV (20% of the mean size) in ωB97M-V, 0.55 (23%) in ωB97M(2) and 0.35 (15%) in CCSD(T). So ωB97M-V missed our pass mark (0.5 eV and 15%). On the 26 reactions by which the slabs' methods were checked, the mean absolute error was 0.72 eV (21% of the mean size) in ωB97M-V, 0.85 (25%) in ωB97M(2) and 0.32 (9.4%) in CCSD(T). On the 3 that burn ligands, the mean absolute error was 1.68 eV (2.7% of the mean size) in ωB97M-V, 1.68 (2.7%) in ωB97M(2) and 0.32 (2.1%) in CCSD(T) (on the 1 that gave a value). No scored case had Rh or Ir.", "enthalpy_at_25_°C_eV": {"ωB97M-V": 1.38, "ωB97M(2)": 2.49}}}, "doses": [{"dose": "Ru3(CO)12", "sum": "1/3 Ru3(CO)12(g) + 4 CO* → Ru(CO)4* + 4 CO(g)", "steps": [{"step": "Ru3(CO)12(g) → 3 Ru(CO)4*", "times": "1/3", "rev-vdW-DF2": [-8.9, 0.0, 3.5, 3.4, 1.7], "r²SCAN+rVV10": [-10.4, 0.0, 3.5, 3.5, 3.3], "optB88-vdW": [-8.04, 0.0, 3.5, 3.4, 1.8], "RPBE": [-4.17, 0.0, -3.2, -6.9, -9.4]}, {"step": "CO* → CO(g)", "times": "4", "rev-vdW-DF2": [2.03, 2.03, -5.3, -1.7, 0.8], "r²SCAN+rVV10": [2.22, 2.22, -7.3, -3.4, -0.6], "optB88-vdW": [1.99, 1.99, -4.8, -1.3, 1.1], "RPBE": [1.65, 1.65, -1.2, 1.7, 3.7], "log10_prefactor": 16.2}]}, {"dose": "CH3CH(CH3)OH", "sum": "Ru(CO)4* → Ru(s) + 4 CO*", "steps": [{"step": "Ru(CO)4* → Ru(CO)3* + CO*", "rev-vdW-DF2": [-0.49, 0.24, 11.0, 11.5, 11.9], "r²SCAN+rVV10": [-0.46, 0.36, 9.8, 10.5, 11.0], "optB88-vdW": [-0.59, 0.1, 12.5, 12.8, 12.9], "RPBE": [-0.72, 0.0, 13.0, 13.1, 13.1], "bonds_at_the_saddle": "Ru–O 2.75 Å", "log10_prefactor": 13.6}, {"step": "Ru(CO)3* → Ru(CO)2* + CO*", "note": "Its top isn't a converged saddle, but is held where a learned potential's was.", "rev-vdW-DF2": [-0.11, 0.21, 11.0, 11.3, 11.6], "r²SCAN+rVV10": [-0.18, 0.24, 10.7, 11.1, 11.4], "optB88-vdW": [-0.08, 0.23, 10.8, 11.2, 11.5], "RPBE": [-0.05, 0.26, 10.4, 10.9, 11.2], "log10_prefactor": 13.2}, {"step": "Ru(CO)2* → Ru(CO)* + CO*", "rev-vdW-DF2": [0.18, 0.41, 9.1, 9.9, 10.5], "r²SCAN+rVV10": [0.25, 0.51, 8.0, 9.0, 9.7], "optB88-vdW": [0.07, 0.33, 10.0, 10.6, 11.1], "RPBE": [-0.23, 0.13, 12.1, 12.4, 12.6], "bonds_at_the_saddle": "Ru–O 3.27 Å", "log10_prefactor": 13.5}, {"step": "Ru(CO)* → Ru* + CO*", "rev-vdW-DF2": [-0.19, 0.27, 10.0, 10.5, 10.9], "r²SCAN+rVV10": [-0.21, 0.27, 9.9, 10.5, 10.8], "optB88-vdW": [-0.22, 0.26, 10.1, 10.5, 10.9], "RPBE": [-0.22, 0.31, 9.6, 10.2, 10.6], "bonds_at_the_saddle": "Ru–C 2.84 Å", "log10_prefactor": 12.9}, {"step": "Ru* → Ru(s)", "reaction_energy_eV": {"rev-vdW-DF2": -1.34, "r²SCAN+rVV10": -1.37, "optB88-vdW": -1.26, "RPBE": -1.24}}]}]}, "competing_reactions": {"fastest_steps_of_each_reactant_and_ligand": {"Ru(CO)4*": [{"step": "Ru(CO)4* → Ru(CO)3* + CO*", "values": "as above"}, {"step": "Ru(CO)4* → Ru(CO)4(g)", "rev-vdW-DF2": [4.19, 4.19, -25.0, -17.3, -11.9], "r²SCAN+rVV10": [4.85, 4.85, -32.2, -23.2, -16.9], "optB88-vdW": [3.91, 3.91, -22.1, -14.8, -9.8], "RPBE": [2.11, 2.11, -3.0, 1.0, 3.7], "log10_prefactor": 19.5}], "CH3CH(CH3)OH*": [{"step": "CH3CH(CH3)OH* → CH3CH(CH3)OH(g)", "rev-vdW-DF2": [0.91, 0.91, 7.3, 8.9, 9.9], "r²SCAN+rVV10": [1.1, 1.1, 5.3, 7.2, 8.5], "optB88-vdW": [0.97, 0.97, 6.7, 8.4, 9.5], "RPBE": [0.02, 0.02, 13.0, 13.1, 13.1], "log10_prefactor": 16.9}, {"step": "CH3CH(CH3)OH* → CH3CH(CH3)O* + H*", "rev-vdW-DF2": [-0.79, 0.7, 7.7, 8.6, 9.2], "r²SCAN+rVV10": [-0.89, 0.75, 7.1, 8.1, 8.8], "optB88-vdW": [-0.75, 0.75, 7.1, 8.1, 8.8], "RPBE": [-0.51, 0.87, 5.8, 7.1, 7.9], "bonds_at_the_saddle": "O–H 1.43 Å", "log10_prefactor": 14.7}, {"step": "CH3CH(CH3)OH* → CH3CH(CH2)OH* + H*", "rev-vdW-DF2": [-0.24, 0.6, 7.2, 8.1, 8.7], "r²SCAN+rVV10": [-0.37, 0.57, 7.5, 8.3, 8.9], "optB88-vdW": [-0.09, 0.71, 6.0, 7.1, 7.9], "RPBE": [0.12, 0.86, 4.4, 5.7, 6.7], "bonds_at_the_saddle": "C–H 1.52 Å", "log10_prefactor": 13.3}], "CO*": [{"step": "CO* → CO(g)", "values": "as above"}, {"step": "CO* → C* + O*", "rev-vdW-DF2": [-0.25, 2.03, -8.7, -5.1, -2.5], "r²SCAN+rVV10": [-0.44, 2.07, -9.1, -5.4, -2.8], "optB88-vdW": [-0.18, 2.13, -9.8, -5.9, -3.2], "RPBE": [0.21, 2.42, -12.9, -8.5, -5.4], "bonds_at_the_saddle": "C–O 1.77 Å", "log10_prefactor": 12.8}]}, "the_precursor_alone": {"about": "One dose and purge of the precursor on the clean face at 400 °C, in rev-vdW-DF2's simulation.", "gases_given_off_less_taken_up_per_nm2": {"CO(g)": 560000, "Ru(CO)4(g)": -140000, "Ru3(CO)12(g)": -1600}, "left_on_each_nm2": {}, "one_of_its_routes": "Ru(CO)4(g) → Ru(s) + 4 CO(g)", "steps": [{"step": "Ru(CO)4(g) → Ru(CO)4*", "rev-vdW-DF2": [-4.19, 0.0, 0.7, 2.8, 3.7], "r²SCAN+rVV10": [-4.85, 0.0, -1.1, 1.3, 2.9], "optB88-vdW": [-3.91, 0.0, 0.6, 2.7, 3.7], "RPBE": [-2.11, 0.0, 3.7, 3.7, 3.7]}, {"step": "Ru(CO)4* → Ru(CO)3* + CO*", "values": "as above"}, {"step": "Ru(CO)3* → Ru(CO)2* + CO*", "values": "as above"}, {"step": "Ru(CO)2* → Ru(CO)* + CO*", "values": "as above"}, {"step": "Ru(CO)* → Ru* + CO*", "values": "as above"}, {"step": "CO* → CO(g)", "times": "4", "values": "as above"}, {"step": "Ru* → Ru(s)", "values": "as above"}]}, "by_thermodynamics": {"about": "Each reactant's most favourable overall reaction by itself or with the film, whatever its rate, among the calculated solids and this network's gases, by rev-vdW-DF2's free energy at 300 °C.", "Ru3(CO)12": {"reaction": "Ru3(CO)12(g) → 3 Ru(s) + 6 C(s) + 6 CO2(g)", "electronic energy, and free energy at 200, 300 and 400 °C with each gas at 1 bar, in eV": {"rev-vdW-DF2": [-5.62, -7.98, -8.47, -8.93], "r²SCAN+rVV10": [-5.62, -7.99, -8.47, -8.94], "optB88-vdW": [-5.04, -7.4, -7.89, -8.35], "RPBE": [-4.58, -6.95, -7.43, -7.9]}, "agreement": "The functionals agree on the sign at 300 °C, where they differ by up to 1.04 eV, or 13% of its mean size."}, "CH3CH(CH3)OH": {"reaction": "CH3CH(CH3)OH(g) → 1/2 C(s) + 1/2 CO2(g) + 2 CH4(g)", "electronic energy, and free energy at 200, 300 and 400 °C with each gas at 1 bar, in eV": {"rev-vdW-DF2": [-0.65, -1.7, -1.89, -2.07], "r²SCAN+rVV10": [-0.63, -1.68, -1.87, -2.05], "optB88-vdW": [-0.7, -1.75, -1.94, -2.12], "RPBE": [-0.94, -1.99, -2.18, -2.36]}, "agreement": "The functionals agree on the sign at 300 °C, where they differ by up to 0.31 eV, or 16% of its mean size."}}, "decomposition_in_the_gas": {"method": "Single points in Gaussian bases in our DFT code, on PBE0-D3(BJ) structures, for the single steps that a search with the learned potential OrbMol-v2 found likeliest. Saddles have transition-state theory's rates, and bonds that break without one a ceiling, from rejoining at every collision. The rates are for 10 Pa of the vapour in 100 Pa of N2, and are forward ones alone, so less is lost where the products rejoin. Surfaces, chains and routes of several steps aren't counted, and can be far faster. Against 5 measured rates of silanes' and aluminium alkyls' eliminations at high pressure, the rates were off by a mean factor of 18.1 in ωB97M-V, 19.8 in PBE0-D3(BJ) and 86.0 in r²SCAN-D4. As free-energy barriers, in ωB97M-V, 8 differences between them of over 0.2 eV (0.68 on average) were 29% off, and 100% had the right sign. So ωB97M-V missed our pass mark (tenfold, with differences under 50% off and 85% right in sign). No transition metal's rate was checked, nor the slowing at low pressure. These rates aren't in the simulation.", "Ru3(CO)12": {"fastest_at_400_°C": "Ru(CO)4 → Ru(CO)3 + CO", "log10 of a ceiling on the calculated channels' forward rate per second at 200, 300 and 400 °C": {"ωB97M-V": [-1.8, 1.8, 3.9], "PBE0-D3(BJ)": [0.5, 3.7, 4.4], "r²SCAN-D4": [1.1, 4.1, 5.3], "ωB97M(2)": [-1.0, 2.4, 4.8]}, "notes_on_the_results": {"doubts": ["The splitting of Ru3(CO)12 isn't counted as decomposition. In ωB97M-V, under 0.1% of the formula units in 10 Pa are single Ru(CO)4 at 100 °C, and 94.7% at 400 °C. The total lacks their reactions with each other, and the oligomers' own channels, but for a neutral ligand's loss."]}}, "CH3CH(CH3)OH": {"fastest_at_400_°C": "CH3CH(CH3)OH → CH3CHCH2 + H2O", "log10 of the calculated channels' forward rate per second at 200, 300 and 400 °C": {"ωB97M-V": [-16.1, -10.9, -7.3], "PBE0-D3(BJ)": [-15.7, -10.5, -6.9], "r²SCAN-D4": [-14.0, -9.2, -5.6], "ωB97M(2)": [-16.6, -11.3, -7.6], "CCSD(T)": [-16.9, -11.6, -7.8]}}}}, "simulated_growth": {"about": "Simulated every 25 °C. Growth is the metal's atoms a nm² in the last cycle, and counts from 0.15. It's unlimited, as in chemical vapour deposition, if it's over 30 or if a dose of the precursor by itself still deposits over a quarter as much after 200 to 1,900 s of it, on the shared steps, which lack any traps or routes that this cycle's add. That deposit may then still be changing, by tenfold or more. What one reactant deposits otherwise is named at about that share, and etching is a net loss of the metal. Such rates assume an endless supply of gas. Self-limited growth needn't be saturated, since the cycle may clear the residues that stop a reactant by itself. A window is where growth is self-limited, the metal's share of the deposit is within 9 at.% of the film's, the precursor doesn't go on depositing with its residues, and no foreign solid is named. One is named only if it's favoured at the end of every dose (in unlimited growth, of the precursor's), among the elements and the incomplete set of compounds, nearly all binary, that were calculated. The face also has to hold over one atom a nm² of each of its foreign elements, even if only in whole ligands, so a solid may be favoured within a window too. Of several, the one that gains most for each of its atoms is named, though another may be more stable. Where the cycles swing, and no solid passes that test in all of them, one that passes it in over half of them is named. All four functionals put every checked deposition from a halide, a carbonyl or RuO4 too far uphill, by about half of its enthalpy's mean size, so a lack of growth, or etching, may be false even where they agree.", "doubt": "The precursor's carbon has no sink in the model's main runs, so any that stays shuts the face, and limits the growth by assumption. A lack of deposition by the precursor alone, or a window's upper end, is therefore no sign that it's stable. In the other limit, if its carbon can also become graphite with no barrier, which may be too easy, the precursor alone first goes on depositing at 100 °C in rev-vdW-DF2. Only bare C atoms and chains become graphite, so any other fragments can jam the face, and delay that by over 100 K. At 200 °C in optB88-vdW the cycles don't settle, but swing, and their mean is given. Such swings need the model's uniform layer, and may not be real.", "rev-vdW-DF2": {"outcomes": {"50 °C": "no growth of Ru", "75 °C": "unlimited growth", "100 to 650 °C": "unlimited growth, with solid C favoured"}, "°C": [100, 150, 200, 250, 300, 350, 400], "Ru in a cycle": [1.7, 21, 310, 3200, 4800, 10000, 27000], "Ru from the precursor alone, with no sink for its carbon": [1.7, 39, 1200, 18000, 160000, 190000, 140000], "Ru from the precursor alone, if its residues can form solids, and its carbon graphite, with no barrier": [1.7, 39, 1200, 18000, 160000, 190000, 140000], "still_changing_in_the_last_cycle": "150 to 200 °C", "C left in broken ligands by its first dose": [0, 0, 0, 0, 0, 0, 0], "at_50_°C_where_the_cycles_give_no_growth": {"left_on_each_nm2": {"CO*": 5.3, "Ru(CO)4*": 1.8}, "most_limiting_step": "CO* → CO(g), in the dose and purge of Ru3(CO)12. Its barrier on the bare face is 2.03 eV. Made ten times faster both ways, it raises the growth a few cycles later from 0.013 to 0.066, the most of 4 tried that pile up no residue. Over the last 20 of 200 more cycles the mean growth is 0.079 with that haste, and 0.013 without."}}, "r²SCAN+rVV10": {"outcomes": {"50 to 100 °C": "no growth of Ru", "125 to 650 °C": "unlimited growth, with solid C favoured"}, "°C": [100, 150, 200, 250, 300, 350, 400], "Ru in a cycle": [0.15, 2.6, 1.7, 70, 180, 2200, 7600], "Ru from the precursor alone, with no sink for its carbon": [0.059, 4.5, 86, 1800, 22000, 170000, 220000], "Ru from the precursor alone, if its residues can form solids, and its carbon graphite, with no barrier": [0.059, 4.5, 86, 1800, 22000, 170000, 220000], "still_changing_in_the_last_cycle": "125 to 175 °C", "C left in broken ligands by its first dose": [0, 0, 0, 0, 0, 0, 0.009], "at_100_°C_where_the_cycles_give_no_growth": {"left_on_each_nm2": {"Ru(CO)4*": 2.9, "CO*": 1.2}, "most_limiting_step": "CO* → CO(g), in the dose and purge of Ru3(CO)12. Its barrier on the bare face is 2.22 eV. Made ten times faster both ways, it raises the growth a few cycles later from 0.15 to 1, the most of 3 tried that pile up no residue. Over the last 20 of 200 more cycles the mean growth is 1 with that haste, and 0.15 without."}}, "optB88-vdW": {"outcomes": {"50 °C": "no growth of Ru", "75 to 650 °C": "unlimited growth, with solid C favoured"}, "°C": [100, 150, 200, 250, 300, 350, 400], "Ru in a cycle": [2.1, 47, 460, 21000, 160000, 200000, 90000], "Ru from the precursor alone, with no sink for its carbon": [2.2, 130, 3200, 42000, 250000, 200000, 140000], "Ru from the precursor alone, if its residues can form solids, and its carbon graphite, with no barrier": [2.2, 130, 3200, 42000, 250000, 200000, 140000], "still_changing_in_the_last_cycle": "125 to 175 and 375 to 450 °C", "where_the_layer_swings_from_cycle_to_cycle_so_that_the_last_ones'_mean_is_given": "200 to 225 °C", "C left in broken ligands by its first dose": [0, 0, 0, 0, 0, 0, 0], "at_50_°C_where_the_cycles_give_no_growth": {"left_on_each_nm2": {"CO*": 12}, "most_limiting_step": "CO* → CO(g), in the dose and purge of Ru3(CO)12. Its barrier on the bare face is 1.99 eV. Made ten times faster both ways, it raises the growth a few cycles later from 0.038 to 0.22, the most of 3 tried that pile up no residue. Over the last 20 of 200 more cycles the mean growth is 0.2 with that haste, and 0.038 without."}}, "RPBE": {"outcomes": {"50 to 200 °C": "unlimited growth", "225 to 400 °C": "unlimited growth, with solid C favoured", "425 to 600 °C": "unlimited growth", "625 to 650 °C": "unlimited growth, with solid C favoured"}, "°C": [100, 150, 200, 250, 300, 350, 400], "Ru in a cycle": [1200, 21000, 140000, 160000, 150000, 140000, 140000], "Ru from the precursor alone, with no sink for its carbon": [1200, 21000, 140000, 160000, 150000, 140000, 140000], "Ru from the precursor alone, if its residues can form solids, and its carbon graphite, with no barrier": [1200, 21000, 140000, 160000, 150000, 140000, 140000], "C left in broken ligands by its first dose": [0, 0, 0, 0, 0, 0, 0]}, "rev-vdW-DF2, if every adsorbate crowds every other": {"50 °C": "no growth of Ru", "75 °C": "unlimited growth", "100 to 650 °C": "unlimited growth, with solid C favoured"}}, "one_simulated_cycle": {"about": "Cycle 63 of rev-vdW-DF2's simulation at 75 °C, on each nm². Only the largest amounts are given.", "doses": [{"dose": "Ru3(CO)12", "gases_given_off_less_taken_up": {"CO(g)": 1.4, "Ru3(CO)12(g)": -0.12}, "left_after_its_purge": {"CO*": 11, "Ru(CO)4*": 0.3}}, {"dose": "CH3CH(CH3)OH", "gases_given_off_less_taken_up": {"CO(g)": 0.047}, "left_after_its_purge": {"CO*": 12}}]}, "simulated_window_up_to_400_°C": {"rev-vdW-DF2": "none", "r²SCAN+rVV10": "none", "optB88-vdW": "none", "RPBE": "none", "agreement": "No functional has one.", "rev-vdW-DF2, if every adsorbate crowds every other": "none"}}